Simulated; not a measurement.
{"formula": "Ta3MoGa2C2", "space_group": "P3m1", "property": "optical response and colour of a metal", "method": {"name": "r²SCAN", "program": "dft", "known_error": "In our tests on 21 metals, its reflectance near 633 nm missed the measured one by 4 percentage points in the median, but by 19 to 28 in copper, TiN and AuAl₂, and in an earlier test by 38 in VN."}, "notes": ["The spectrum is that of independent particles, without local fields or spin–orbit coupling. The free electrons' damping isn't calculated, but taken as 0.1 eV. The transitions between bands are smeared by 0.1 eV, and their lifetimes, which would smooth peaks and dips, are left out.", "A reflectance is a flat surface's at normal incidence, and the colour is that of its mirror reflection in daylight. They and ε are means over polarisations. The film is free-standing and has that mean ε, and the sunlight is AM1.5G. The sphere is far smaller than the wavelength, and a value for a range is a mean over photon energy. The dip is the lowest clear local minimum from 390 to 750 nm, and its place is only rough.", "The lowest plasmon is taken as the first energy at which ε₁ rises through zero with an ε₂ under 2, or under 5 if that zero is sharp. The strongest peak of energy loss can lie far higher. Over 8 eV ε₁ often grazes zero, so the plasmon can be many eV wide, and another zero could have counted. Its energy hasn't been tested against measurement."], "values": {"unscreened_plasma_energy_of_free_electrons_eV": 4.52, "least_unscreened_plasma_energy_over_polarisations_eV": 2.21, "polarisation_of_plasmon_and_onset": "across c", "lowest_plasmon_eV": 21.65, "interband_onset_eV": null, "reflectance_percent": {"450 nm": 47, "550 nm": 46, "633 nm": 47, "650 nm": 48}, "permittivity_at_633_nm": {"ε1": 4.6, "ε2": 15}, "dip_in_reflectance": {"wavelength_nm": 570, "reflectance_percent": 45}, "interband_ε2": {"0.5 eV": 42, "0.75 eV": 32, "1 eV": 34, "1.25 eV": 36, "1.5 eV": 23, "2 eV": 15, "3 eV": 18, "5 eV": 8.8}, "colour_CIELAB": {"L*": 73, "a*": 1, "b*": -1, "C*": 2}, "sunlight_absorbed_by_an_opaque_piece_percent": 44, "daylight_through_a_10_nm_film_percent": 27, "width_of_hyperbolic_range_eV": 0.0, "absorption_of_a_small_sphere_in_water_um2_per_um3": {"400 to 700 nm": 13, "700 to 1350 nm": 5.1}, "mean_interband_ε2_from_800_to_2500_nm": 33}, "structure": {"cell": {"a": 3.112, "c": 13.3}, "sites": [["Ta", "1a", 0, 0, 0], ["Ta", "1a", 0, 0, 0.3227], ["Ta", "1b", "1/3", "2/3", 0.5072], ["Mo", "1b", "1/3", "2/3", 0.8236], ["Ga", "1a", 0, 0, 0.6692], ["Ga", "1b", "1/3", "2/3", 0.1615], ["C", "1c", "2/3", "1/3", 0.415], ["C", "1c", "2/3", "1/3", 0.9081]], "relaxed_in": "r²SCAN", "starting_structure": "a calculated one from the Open Quantum Materials Database"}, "ground_state": {"method": "r²SCAN", "program": "dft", "energy_above_hull_meV_per_atom": 63, "magnetic_order": "none"}, "notes_on_the_results": {"notes": ["The free electrons' plasma energy is 4.52 eV (5.3 across c and 2.2 along c). The plasmon is given for light polarised across c, where the crystal conducts best. That polarisation's ε₁ first rises through zero at 0.99 eV, but with an ε₂ of 35 that is too damped to count as a plasmon. The lowest zero that is sharp, or has little loss, is the plasmon at 21.65 eV.", "Up to 8 eV, the mean ε₂ of the transitions between bands has local peaks of 19 at 2.9 eV and 11 at 5.8 eV. For light polarised across c, the ε₂ of the transitions between bands is already over 1 at 0.3 eV, the lowest energy that is looked at, so no onset is given. A clear window, in which it stays under 1 just above the plasmon, is looked for only where the plasmon lies under 5 eV.", "Between 0.5 and 5 eV, a small sphere of it in water absorbs with its most prominent peak at 4.88 eV, where its cross-section for each volume is 49 μm² per μm³ and ε is −0.56 + 8.1i for the polarisation that absorbs most. The sphere's plasmon needs ε₁ near −3.5 and a small ε₂.", "From 5.83 eV to 6.67 eV, ε₁ is negative for one polarisation and positive for another, and that is the widest of several such stretches. But to count as hyperbolic it has to be larger in size than ε₂ in both, and no such range is 0.05 eV wide. Within that stretch it comes nearest at 6.28 eV, where ε is −1.7 + 10i across c and 3.6 + 11i along c."]}, "run_times": {"this_property": ["r²SCAN single point with independent-particle optics (8 atoms, 784 k-points, 101 bands, k·p interpolation between the k-points): 1.8 min on 4 vCPUs (Intel Xeon)."]}}